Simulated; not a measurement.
{"formula": "CeH2CP2O6", "space_group": "C2/m", "property": "electronic permittivity and Born charges", "method": {"name": "HSE06 perturbation theory, with the ions held, on the structure from r²SCAN+U (U = 1 eV on Ce)", "program": "dft", "known_error": "In our tests of HSE06 on 19 crystals without moments, the electronic permittivity was typically 2% from the measured one, and at worst 35% too low, but no tested crystal was molecular or hydrogen-bonded."}, "notes": ["The indices and the reflectance, at normal incidence, hold well below the gap and above the vibrations, and the polarisability is by Clausius and Mossotti's relation. A single permittivity is a mean over directions, and the single index and the reflectance follow from the mean electronic permittivity. The principal indices are listed lowest first, and the birefringence is their spread.", "Tensors have x along a and y in the plane of a and b, and a Born tensor is that of the atom at its site's listed position, with a row for each direction of the field. An element's sites are numbered in the structure's order.", "The structure's stability wasn't tested in HSE06.", "The remaining notes are on the crystal's structure and ground state.", "In our tests on UO₂, CeO₂ and CeF₃, the gap in r²SCAN+U was about 1 to 3 eV too narrow (against the measured gaps in Chen and Kaltsoyannis, J. Phys. Chem. C 126, 11426, 2022; Lukens et al., Chemical Science, 2023; and Itoh et al., Journal of Luminescence, 2009)."], "values": {"electronic_permittivity": 3.41, "refractive_index": 1.85, "principal_refractive_indices": [1.768, 1.841, 1.927], "birefringence": 0.159, "reflectance_below_the_gap": 0.088, "electronic_polarisability_Å3_per_formula_unit": 15.1, "electronic_permittivity_tensor": [[3.24, 0, 0.23], [0, 3.39, 0], [0.23, 0, 3.6]], "born_charges_e": [{"site": "Ce", "mean": 5.32, "tensor": [[5.47, 0, 0.44], [0, 4.62, 0], [0.22, 0, 5.86]]}, {"site": "H1", "mean": 0.13, "tensor": [[0.16, 0, 0.07], [0, 0.09, 0], [-0.02, 0, 0.15]]}, {"site": "H2", "mean": 0.11, "tensor": [[0.19, 0, -0.02], [0, 0.07, 0], [0.07, 0, 0.07]]}, {"site": "C", "mean": -1.0, "tensor": [[-0.7, 0, -0.04], [0, -1.41, 0], [-0.15, 0, -0.89]]}, {"site": "P", "mean": 3.7, "tensor": [[3.07, -0.06, 0.36], [0.76, 3.65, -0.43], [0.82, 0.73, 4.37]]}, {"site": "O1", "mean": -1.8, "tensor": [[-1.83, -0.52, -0.53], [-0.6, -1.84, -0.54], [-0.59, -0.89, -1.73]]}, {"site": "O2", "mean": -2.12, "tensor": [[-1.16, 0.13, -0.53], [0.06, -1.69, 0.99], [-0.61, 0.94, -3.52]]}, {"site": "O3", "mean": -2.06, "tensor": [[-2.64, 0.4, 0.48], [0.32, -1.81, -0.6], [0.33, -0.79, -1.71]]}]}, "structure": {"cell": {"a": 8.391, "b": 13.757, "c": 5.347, "beta": 113.01}, "sites": [["Ce", "4g", 0, 0.233, 0], ["H", "4i", 0.0916, 0, 0.7566], ["H", "4i", 0.3102, 0, 0.982], ["C", "4i", 0.2244, 0, 0.7662], ["P", "8j", 0.2471, 0.3849, 0.369], ["O", "8j", 0.055, 0.362, 0.2903], ["O", "8j", 0.1449, 0.1192, 0.3266], ["O", "8j", 0.1966, 0.1925, 0.7909]], "relaxed_in": "r²SCAN+U (U = 1 eV on Ce)", "starting_structure": "a calculated one from the Materials Project"}, "ground_state": {"method": "r²SCAN+U", "program": "dft", "energy_above_hull_meV_per_atom": 124, "magnetic_order": "none"}, "run_times": {"this_property": ["HSE06 single point (24 atoms, 20 k-points): 91 s on 16 vCPUs (Intel Xeon).", "HSE06 DFPT permittivity and Born charges with their ground state (24 atoms, 20 k-points): 11 min on 16 vCPUs (Intel Xeon).", "Together these used 3.3 vCPU-hours."]}}